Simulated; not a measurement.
{"material": "amorphous La₀.₇Si₀.₃O₁.₂N₀.₃ on GaN", "family": "amorphous insulators on GaN and silicon carbide", "design": {"channel": "GaN", "host": "La", "guest": "Si", "share": 0.3, "nitrogen": 0.2}, "what": "one periodic stack of amorphous La₀.₇Si₀.₃O₁.₂N₀.₃ and GaN(0001), with two interfaces", "formula": "Ga120La28H18N134O54Si12", "method": "Quenched from the melt with the learned potential PET-MAD, and partly relaxed in r²SCAN with the channel's inner planes held. The barriers use this stack's line-up, HSE06 edges for the channel, and dielectric-dependent PBE0 edges for the vibrating glass. The channel is two mirrored halves, whose backs are capped with hydrogen and face each other across a gap.", "check_against_measurements": {"summary": "Barriers for holes were compared with 18 photoemission values from three groups, mostly of simple oxides on GaN. A change of insulator within one group's values was 0.63 eV off, against 1.03 eV for predicting no change, but among the metal oxides alone it was hardly better than predicting no change. Barriers for electrons failed the same check (1.6 eV off, no better than no change), and oxynitrides, the interface's own dipole and the other properties are unchecked.", "properties": {"barrier for holes": {"bar": "missed, with an error in a change of 0.63 eV, where 0.5 was allowed and predicting no change gives 1.03", "least_change_taken_as_resolved": "0.65 eV"}}, "failed": {"barrier for electrons": "an error in a change of 1.63 eV, against a bar of 0.50 and 1.60 for predicting no change"}}, "known_limit": "Against 12 measured cases on GaN and SiC, ten of this method's conduction edges were within about 0.8 eV, as often high as low. MgO's was about 3 eV too low, and that of an oxide of Al and Ti 1.5 eV too high. So a change in the barrier for electrons between insulators was no better than predicting none.", "caveats": ["By our own rule, a cell is partly crystallised if its cations' strongest Bragg peak is over half a perfect crystal's. Glassy ones have 0.15 to 0.4 of it, and some lie between.", "The hybrid's gaps of these glasses can miss those of real films by about 2 eV either way. Silica's is 9.9 eV against a measured 8.9 (Afanas'ev and Stesmans, 2000), and MgO's barriers on GaN are 2.3 eV for holes and 0.1 for electrons, against a measured 1.2 and 2.8 (Supardan and colleagues, 2019)."], "against_photoemission": "This very pair wasn't compared. In the check's La₂O₃ on GaN, the barrier for holes is 0.97 eV below one group's measured value. Nitrogen moves the valence edge, and this design may miss by another amount.", "quench_ps": 13.8, "partly_crystallised": false, "strongest_bragg_peak_of_the_cations": 0.203, "barriers_ev": {"electrons": 1.448, "holes": 0.053}, "r2scan_gap_at_one_k_point_ev": 0.137, "largest_force_left_ev_angstrom": 1.097, "structure_from_learned_potential": {"lattice_angstrom": [[9.567, 5.524, 0.0], [-9.567, 5.524, 0.0], [0.0, 0.0, 46.983]], "sites_fractional": [["Ga", 0.0001, 0.499, 0.5912], ["Ga", 0.1639, 0.8557, 0.5951], ["Ga", 0.0176, 0.0018, 0.5965], ["Ga", 0.1755, 0.3317, 0.5984], ["Ga", 0.341, 0.6711, 0.5988], ["Ga", 0.3178, 0.1475, 0.5953], ["Ga", 0.5014, 0.4987, 0.5898], ["Ga", 0.6759, 0.8322, 0.6], ["Ga", 0.5042, 0.9972, 0.5951], ["Ga", 0.6567, 0.3221, 0.5977], ["Ga", 0.8477, 0.6653, 0.5968], ["Ga", 0.8317, 0.1676, 0.6023], ["N", 0.1685, 0.6749, 0.587], ["N", 0.3417, 0.9984, 0.5808], ["N", 0.1679, 0.1714, 0.5809], ["N", 0.335, 0.5036, 0.5841], ["N", 0.5081, 0.8305, 0.5844], ["N", 0.4909, 0.325, 0.5845], ["N", 0.6742, 0.6637, 0.585], ["N", 0.8425, 0.0034, 0.5873], ["N", 0.6698, 0.1654, 0.5829], ["N", 0.8272, 0.4895, 0.5841], ["N", 0.9945, 0.8317, 0.5797], ["N", 0.0055, 0.3326, 0.5863], ["Ga", 0.1686, 0.6696, 0.5417], ["Ga", 0.3351, 0.0001, 0.5401], ["Ga", 0.1663, 0.167, 0.5404], ["Ga", 0.3314, 0.5001, 0.5412], ["Ga", 0.5017, 0.8333, 0.5421], ["Ga", 0.4989, 0.3303, 0.5411], ["Ga", 0.6698, 0.6692, 0.5415], ["Ga", 0.835, 0.0011, 0.5435], ["Ga", 0.6677, 0.1664, 0.5418], ["Ga", 0.8309, 0.4987, 0.5412], ["Ga", 0.9992, 0.8337, 0.5397], ["Ga", 0.9998, 0.3301, 0.5422], ["N", 0.0, 0.5, 0.5283], ["N", 0.1667, 0.8333, 0.5283], ["N", 0.0, 0.0, 0.5283], ["N", 0.1667, 0.3333, 0.5283], ["N", 0.3333, 0.6667, 0.5283], ["N", 0.3333, 0.1667, 0.5283], ["N", 0.5, 0.5, 0.5283], ["N", 0.6667, 0.8333, 0.5283], ["N", 0.5, 0.0, 0.5283], ["N", 0.6667, 0.3333, 0.5283], ["N", 0.8333, 0.6667, 0.5283], ["N", 0.8333, 0.1667, 0.5283], ["Ga", 0.0, 0.5, 0.4866], ["Ga", 0.1667, 0.8333, 0.4866], ["Ga", 0.0, 0.0, 0.4866], ["Ga", 0.1667, 0.3333, 0.4866], ["Ga", 0.3333, 0.6667, 0.4866], ["Ga", 0.3333, 0.1667, 0.4866], ["Ga", 0.5, 0.5, 0.4866], ["Ga", 0.6667, 0.8333, 0.4866], ["Ga", 0.5, 0.0, 0.4866], ["Ga", 0.6667, 0.3333, 0.4866], ["Ga", 0.8333, 0.6667, 0.4866], ["Ga", 0.8333, 0.1667, 0.4866], ["N", 0.1667, 0.6667, 0.473], ["N", 0.3333, 1.0, 0.473], ["N", 0.1667, 0.1667, 0.473], ["N", 0.3333, 0.5, 0.473], ["N", 0.5, 0.8333, 0.473], ["N", 0.5, 0.3333, 0.473], ["N", 0.6667, 0.6667, 0.473], ["N", 0.8333, 1.0, 0.473], ["N", 0.6667, 0.1667, 0.473], ["N", 0.8333, 0.5, 0.473], ["N", 0.0, 0.8333, 0.473], ["N", 1.0, 0.3333, 0.473], ["Ga", 0.1667, 0.6667, 0.4313], ["Ga", 0.3333, 1.0, 0.4313], ["Ga", 0.1667, 0.1667, 0.4313], ["Ga", 0.3333, 0.5, 0.4313], ["Ga", 0.5, 0.8333, 0.4313], ["Ga", 0.5, 0.3333, 0.4313], ["Ga", 0.6667, 0.6667, 0.4313], ["Ga", 0.8333, 1.0, 0.4313], ["Ga", 0.6667, 0.1667, 0.4313], ["Ga", 0.8333, 0.5, 0.4313], ["Ga", 0.0, 0.8333, 0.4313], ["Ga", 1.0, 0.3333, 0.4313], ["N", 0.0, 0.5, 0.4177], ["N", 0.1667, 0.8333, 0.4177], ["N", 0.0, 0.0, 0.4177], ["N", 0.1667, 0.3333, 0.4177], ["N", 0.3333, 0.6667, 0.4177], ["N", 0.3333, 0.1667, 0.4177], ["N", 0.5, 0.5, 0.4177], ["N", 0.6667, 0.8333, 0.4177], ["N", 0.5, 0.0, 0.4177], ["N", 0.6667, 0.3333, 0.4177], ["N", 0.8333, 0.6667, 0.4177], ["N", 0.8333, 0.1667, 0.4177], ["Ga", 0.0, 0.5, 0.3761], ["Ga", 0.1667, 0.8333, 0.3761], ["Ga", 0.0, 0.0, 0.3761], ["Ga", 0.1667, 0.3333, 0.3761], ["Ga", 0.3333, 0.6667, 0.3761], ["Ga", 0.3333, 0.1667, 0.3761], ["Ga", 0.5, 0.5, 0.3761], ["Ga", 0.6667, 0.8333, 0.3761], ["Ga", 0.5, 0.0, 0.3761], ["Ga", 0.6667, 0.3333, 0.3761], ["Ga", 0.8333, 0.6667, 0.3761], ["Ga", 0.8333, 0.1667, 0.3761], ["N", 0.1667, 0.6667, 0.3624], ["N", 0.3333, 1.0, 0.3624], ["N", 0.1667, 0.1667, 0.3624], ["N", 0.3333, 0.5, 0.3624], ["N", 0.5, 0.8333, 0.3624], ["N", 0.5, 0.3333, 0.3624], ["N", 0.6667, 0.6667, 0.3624], ["N", 0.8333, 1.0, 0.3624], ["N", 0.6667, 0.1667, 0.3624], ["N", 0.8333, 0.5, 0.3624], ["N", 0.0, 0.8333, 0.3624], ["N", 1.0, 0.3333, 0.3624], ["H", 0.3333, 1.0, 0.3407], ["H", 0.1667, 0.1667, 0.3407], ["H", 0.3333, 0.5, 0.3407], ["H", 0.5, 0.8333, 0.3407], ["H", 0.6667, 0.6667, 0.3407], ["H", 0.6667, 0.1667, 0.3407], ["H", 0.8333, 0.5, 0.3407], ["H", 0.0, 0.8333, 0.3407], ["H", 1.0, 0.3333, 0.3407], ["Ga", 0.0028, 0.5026, 0.9983], ["Ga", 0.1653, 0.8313, 0.0051], ["Ga", 0.9958, 0.9954, 0.0035], ["Ga", 0.1676, 0.3431, 0.9932], ["Ga", 0.3362, 0.6654, 0.9988], ["Ga", 0.3348, 0.1663, 0.0085], ["Ga", 0.497, 0.4981, 0.9983], ["Ga", 0.6651, 0.8298, 0.0007], ["Ga", 0.5016, 0.9989, 0.0011], ["Ga", 0.6722, 0.3302, 0.0008], ["Ga", 0.828, 0.6617, 0.0023], ["Ga", 0.8304, 0.1594, 0.9996], ["N", 0.1694, 0.6651, 0.0139], ["N", 0.3342, 0.9989, 0.0152], ["N", 0.1665, 0.1689, 0.0116], ["N", 0.3302, 0.4957, 0.0131], ["N", 0.5003, 0.8335, 0.014], ["N", 0.5041, 0.3336, 0.0129], ["N", 0.6633, 0.6626, 0.0143], ["N", 0.8308, 0.9955, 0.0145], ["N", 0.6674, 0.1643, 0.0145], ["N", 0.8346, 0.4981, 0.0134], ["N", 0.9962, 0.829, 0.016], ["N", 0.9987, 0.3316, 0.0115], ["Ga", 0.1673, 0.6645, 0.0555], ["Ga", 0.3342, 0.9986, 0.0572], ["Ga", 0.1649, 0.1686, 0.0556], ["Ga", 0.3322, 0.4989, 0.0543], ["Ga", 0.4997, 0.8326, 0.0554], ["Ga", 0.5033, 0.3367, 0.056], ["Ga", 0.6659, 0.6664, 0.0556], ["Ga", 0.8316, 0.9994, 0.0559], ["Ga", 0.6674, 0.1664, 0.0557], ["Ga", 0.8346, 0.4998, 0.0554], ["Ga", 0.9988, 0.8323, 0.0569], ["Ga", 0.0005, 0.3333, 0.0538], ["N", 0.0, 0.5, 0.0689], ["N", 0.1667, 0.8333, 0.0689], ["N", 0.0, 0.0, 0.0689], ["N", 0.1667, 0.3333, 0.0689], ["N", 0.3333, 0.6667, 0.0689], ["N", 0.3333, 0.1667, 0.0689], ["N", 0.5, 0.5, 0.0689], ["N", 0.6667, 0.8333, 0.0689], ["N", 0.5, 0.0, 0.0689], ["N", 0.6667, 0.3333, 0.0689], ["N", 0.8333, 0.6667, 0.0689], ["N", 0.8333, 0.1667, 0.0689], ["Ga", 0.0, 0.5, 0.1106], ["Ga", 0.1667, 0.8333, 0.1106], ["Ga", 0.0, 0.0, 0.1106], ["Ga", 0.1667, 0.3333, 0.1106], ["Ga", 0.3333, 0.6667, 0.1106], ["Ga", 0.3333, 0.1667, 0.1106], ["Ga", 0.5, 0.5, 0.1106], ["Ga", 0.6667, 0.8333, 0.1106], ["Ga", 0.5, 0.0, 0.1106], ["Ga", 0.6667, 0.3333, 0.1106], ["Ga", 0.8333, 0.6667, 0.1106], ["Ga", 0.8333, 0.1667, 0.1106], ["N", 0.1667, 0.6667, 0.1242], ["N", 0.3333, 1.0, 0.1242], ["N", 0.1667, 0.1667, 0.1242], ["N", 0.3333, 0.5, 0.1242], ["N", 0.5, 0.8333, 0.1242], ["N", 0.5, 0.3333, 0.1242], ["N", 0.6667, 0.6667, 0.1242], ["N", 0.8333, 1.0, 0.1242], ["N", 0.6667, 0.1667, 0.1242], ["N", 0.8333, 0.5, 0.1242], ["N", 0.0, 0.8333, 0.1242], ["N", 1.0, 0.3333, 0.1242], ["Ga", 0.1667, 0.6667, 0.1658], ["Ga", 0.3333, 1.0, 0.1658], ["Ga", 0.1667, 0.1667, 0.1658], ["Ga", 0.3333, 0.5, 0.1658], ["Ga", 0.5, 0.8333, 0.1658], ["Ga", 0.5, 0.3333, 0.1658], ["Ga", 0.6667, 0.6667, 0.1658], ["Ga", 0.8333, 1.0, 0.1658], ["Ga", 0.6667, 0.1667, 0.1658], ["Ga", 0.8333, 0.5, 0.1658], ["Ga", 0.0, 0.8333, 0.1658], ["Ga", 1.0, 0.3333, 0.1658], ["N", 0.0, 0.5, 0.1795], ["N", 0.1667, 0.8333, 0.1795], ["N", 0.0, 0.0, 0.1795], ["N", 0.1667, 0.3333, 0.1795], ["N", 0.3333, 0.6667, 0.1795], ["N", 0.3333, 0.1667, 0.1795], ["N", 0.5, 0.5, 0.1795], ["N", 0.6667, 0.8333, 0.1795], ["N", 0.5, 0.0, 0.1795], ["N", 0.6667, 0.3333, 0.1795], ["N", 0.8333, 0.6667, 0.1795], ["N", 0.8333, 0.1667, 0.1795], ["Ga", 0.0, 0.5, 0.2211], ["Ga", 0.1667, 0.8333, 0.2211], ["Ga", 0.0, 0.0, 0.2211], ["Ga", 0.1667, 0.3333, 0.2211], ["Ga", 0.3333, 0.6667, 0.2211], ["Ga", 0.3333, 0.1667, 0.2211], ["Ga", 0.5, 0.5, 0.2211], ["Ga", 0.6667, 0.8333, 0.2211], ["Ga", 0.5, 0.0, 0.2211], ["Ga", 0.6667, 0.3333, 0.2211], ["Ga", 0.8333, 0.6667, 0.2211], ["Ga", 0.8333, 0.1667, 0.2211], ["N", 0.1667, 0.6667, 0.2347], ["N", 0.3333, 1.0, 0.2347], ["N", 0.1667, 0.1667, 0.2347], ["N", 0.3333, 0.5, 0.2347], ["N", 0.5, 0.8333, 0.2347], ["N", 0.5, 0.3333, 0.2347], ["N", 0.6667, 0.6667, 0.2347], ["N", 0.8333, 1.0, 0.2347], ["N", 0.6667, 0.1667, 0.2347], ["N", 0.8333, 0.5, 0.2347], ["N", 0.0, 0.8333, 0.2347], ["N", 1.0, 0.3333, 0.2347], ["H", 0.3333, 1.0, 0.2564], ["H", 0.1667, 0.1667, 0.2564], ["H", 0.3333, 0.5, 0.2564], ["H", 0.5, 0.8333, 0.2564], ["H", 0.6667, 0.6667, 0.2564], ["H", 0.6667, 0.1667, 0.2564], ["H", 0.8333, 0.5, 0.2564], ["H", 0.0, 0.8333, 0.2564], ["H", 1.0, 0.3333, 0.2564], ["N", 0.0392, 0.423, 0.8845], ["La", 0.263, 0.1661, 0.6632], ["N", 0.9459, 0.3693, 0.8246], ["La", 0.2018, 0.7032, 0.934], ["O", 0.3868, 0.3495, 0.6981], ["N", 0.1537, 0.3304, 0.9529], ["O", 0.5188, 0.6739, 0.9138], ["La", 0.8968, 0.2648, 0.689], ["N", 0.1719, 0.9981, 0.6246], ["Si", 0.9934, 0.8215, 0.955], ["N", 0.148, 0.5278, 0.7131], ["O", 0.5074, 0.3728, 0.791], ["N", 0.9648, 0.8144, 0.7909], ["O", 0.6129, 0.1331, 0.6829], ["La", 0.4384, 0.0271, 0.7231], ["N", 0.3593, 0.6757, 0.959], ["O", 0.8147, 0.8151, 0.8947], ["O", 0.1377, 0.674, 0.8194], ["La", 0.1861, 0.1555, 0.9391], ["Si", 0.849, 0.7048, 0.7655], ["O", 0.5839, 0.9001, 0.8708], ["O", 0.3264, 0.8268, 0.8911], ["N", 0.2557, 0.1819, 0.8902], ["La", 0.2768, 0.4412, 0.8934], ["O", 0.8318, 0.2003, 0.7345], ["O", 0.407, 0.9041, 0.8366], ["La", 0.9555, 0.568, 0.8516], ["O", 0.5052, 0.0025, 0.6352], ["Si", 0.5342, 0.5356, 0.7877], ["Si", 0.5743, 0.1669, 0.9446], ["O", 0.4577, 0.2078, 0.933], ["O", 0.491, 0.6538, 0.6969], ["O", 0.7837, 0.6323, 0.838], ["O", 0.9876, 0.96, 0.9641], ["N", 0.0797, 0.5259, 0.6848], ["O", 0.4589, 0.5445, 0.8164], ["Si", 0.0115, 0.0527, 0.7071], ["Si", 0.8266, 0.7553, 0.8143], ["La", 0.2134, 0.8937, 0.8012], ["O", 0.2531, 0.8155, 0.7537], ["O", 0.2247, 0.318, 0.6362], ["Si", 0.9239, 0.757, 0.8946], ["O", 0.1902, 0.0829, 0.824], ["La", 0.8644, 0.3322, 0.7736], ["O", 0.4972, 0.4633, 0.8789], ["O", 0.1411, 0.3357, 0.7781], ["O", 0.4525, 0.5293, 0.758], ["O", 0.3656, 0.651, 0.8589], ["La", 0.7276, 0.9633, 0.9224], ["La", 0.5534, 0.8647, 0.6721], ["O", 0.8511, 0.5908, 0.8989], ["La", 0.0317, 0.0461, 0.871], ["La", 0.2822, 0.4875, 0.6739], ["O", 0.101, 0.2132, 0.6943], ["La", 0.6645, 0.1015, 0.8333], ["O", 0.8191, 0.8826, 0.8297], ["O", 0.9677, 0.1089, 0.9134], ["N", 0.3118, 0.8368, 0.6921], ["O", 0.8236, 0.6182, 0.6907], ["La", 0.255, 0.2845, 0.7438], ["O", 0.3609, 0.1314, 0.7649], ["O", 0.8016, 0.1205, 0.9614], ["La", 0.3573, 0.6856, 0.7366], ["O", 0.6833, 0.8108, 0.6391], ["Si", 0.4132, 0.8156, 0.8641], ["O", 0.644, 0.803, 0.9611], ["Si", 0.5219, 0.2561, 0.7712], ["N", 0.5061, 0.5151, 0.9586], ["N", 0.1616, 0.3231, 0.8456], ["O", 0.5534, 0.9072, 0.7296], ["Si", 0.4985, 0.6605, 0.9486], ["O", 0.8522, 0.6786, 0.9622], ["La", 0.6146, 0.6924, 0.8625], ["O", 0.0822, 0.9679, 0.6924], ["O", 0.0309, 0.8156, 0.8681], ["O", 0.6854, 0.3153, 0.9606], ["O", 0.937, 0.6916, 0.632], ["O", 0.3423, 0.6738, 0.639], ["La", 0.3868, 0.2963, 0.8407], ["O", 0.0201, 0.5238, 0.9591], ["La", 0.0159, 0.1305, 0.8066], ["Si", 0.0036, 0.3185, 0.8548], ["O", 0.8218, 0.7695, 0.7368], ["O", 0.8855, 0.1472, 0.8559], ["O", 0.5851, 0.3213, 0.7403], ["O", 0.5334, 0.2005, 0.8525], ["O", 0.8002, 0.096, 0.7904], ["La", 0.0512, 0.6869, 0.7191], ["O", 0.6408, 0.1408, 0.9159], ["O", 0.5983, 0.276, 0.6359], ["O", 0.8493, 0.9884, 0.6972], ["O", 0.4917, 0.0235, 0.9626], ["N", 0.7021, 0.6638, 0.7866], ["La", 0.2236, 0.5235, 0.815], ["O", 0.1433, 0.8391, 0.9658], ["N", 0.7954, 0.1828, 0.641], ["O", 0.8769, 0.5767, 0.7562], ["La", 0.62, 0.5251, 0.7146], ["La", 0.4007, 0.0753, 0.8891], ["La", 0.9439, 0.3144, 0.9332], ["O", 0.0315, 0.0711, 0.7415], ["La", 0.182, 0.7419, 0.6532], ["O", 0.0338, 0.8392, 0.9212], ["Si", 0.6326, 0.1568, 0.6481], ["La", 0.6274, 0.4707, 0.9253], ["O", 0.6182, 0.2075, 0.7879], ["La", 0.7672, 0.9659, 0.7488], ["La", 0.8663, 0.7994, 0.6633]]}, "structure_after_r2scan": {"lattice_angstrom": [[9.567, 5.524, 0.0], [-9.567, 5.524, 0.0], [0.0, 0.0, 46.983]], "sites_fractional": [["Ga", 0.0013, 0.4957, 0.6018], ["Ga", 0.1705, 0.8587, 0.5942], ["Ga", 0.0211, 0.0029, 0.5966], ["Ga", 0.1748, 0.3326, 0.5982], ["Ga", 0.337, 0.6755, 0.5987], ["Ga", 0.3205, 0.1522, 0.5946], ["Ga", 0.5, 0.5002, 0.5939], ["Ga", 0.6773, 0.8345, 0.6], ["Ga", 0.5054, 0.0018, 0.5944], ["Ga", 0.6604, 0.33, 0.5971], ["Ga", 0.848, 0.6697, 0.5975], ["Ga", 0.8322, 0.1705, 0.6022], ["N", 0.172, 0.6822, 0.5857], ["N", 0.3456, 0.0042, 0.5799], ["N", 0.1688, 0.1729, 0.5804], ["N", 0.3347, 0.5076, 0.5843], ["N", 0.5095, 0.8345, 0.5845], ["N", 0.4917, 0.3285, 0.5839], ["N", 0.6734, 0.6657, 0.5851], ["N", 0.8443, 0.0043, 0.5873], ["N", 0.6713, 0.1696, 0.5827], ["N", 0.8304, 0.4954, 0.5847], ["N", 0.9976, 0.834, 0.5798], ["N", 0.0044, 0.3304, 0.5856], ["Ga", 0.1666, 0.6682, 0.5431], ["Ga", 0.3349, 0.0001, 0.5398], ["Ga", 0.166, 0.1676, 0.5405], ["Ga", 0.3321, 0.5006, 0.542], ["Ga", 0.5012, 0.833, 0.5426], ["Ga", 0.4993, 0.3323, 0.5416], ["Ga", 0.669, 0.6679, 0.5424], ["Ga", 0.8355, 0.0019, 0.544], ["Ga", 0.6684, 0.1676, 0.5419], ["Ga", 0.8335, 0.4994, 0.5428], ["Ga", 0.9991, 0.8332, 0.5401], ["Ga", 0.9998, 0.3322, 0.5436], ["N", 0.0, 0.5, 0.5283], ["N", 0.1667, 0.8333, 0.5283], ["N", 0.0, 0.0, 0.5283], ["N", 0.1667, 0.3333, 0.5283], ["N", 0.3333, 0.6667, 0.5283], ["N", 0.3333, 0.1667, 0.5283], ["N", 0.5, 0.5, 0.5283], ["N", 0.6667, 0.8333, 0.5283], ["N", 0.5, 0.0, 0.5283], ["N", 0.6667, 0.3333, 0.5283], ["N", 0.8333, 0.6667, 0.5283], ["N", 0.8333, 0.1667, 0.5283], ["Ga", 0.0, 0.5, 0.4866], ["Ga", 0.1667, 0.8333, 0.4866], ["Ga", 0.0, 0.0, 0.4866], ["Ga", 0.1667, 0.3333, 0.4866], ["Ga", 0.3333, 0.6667, 0.4866], ["Ga", 0.3333, 0.1667, 0.4866], ["Ga", 0.5, 0.5, 0.4866], ["Ga", 0.6667, 0.8333, 0.4866], ["Ga", 0.5, 0.0, 0.4866], ["Ga", 0.6667, 0.3333, 0.4866], ["Ga", 0.8333, 0.6667, 0.4866], ["Ga", 0.8333, 0.1667, 0.4866], ["N", 0.1667, 0.6667, 0.473], ["N", 0.3333, 1.0, 0.473], ["N", 0.1667, 0.1667, 0.473], ["N", 0.3333, 0.5, 0.473], ["N", 0.5, 0.8333, 0.473], ["N", 0.5, 0.3333, 0.473], ["N", 0.6667, 0.6667, 0.473], ["N", 0.8333, 1.0, 0.473], ["N", 0.6667, 0.1667, 0.473], ["N", 0.8333, 0.5, 0.473], ["N", 0.0, 0.8333, 0.473], ["N", 1.0, 0.3333, 0.473], ["Ga", 0.1667, 0.6667, 0.4313], ["Ga", 0.3333, 1.0, 0.4313], ["Ga", 0.1667, 0.1667, 0.4313], ["Ga", 0.3333, 0.5, 0.4313], ["Ga", 0.5, 0.8333, 0.4313], ["Ga", 0.5, 0.3333, 0.4313], ["Ga", 0.6667, 0.6667, 0.4313], ["Ga", 0.8333, 1.0, 0.4313], ["Ga", 0.6667, 0.1667, 0.4313], ["Ga", 0.8333, 0.5, 0.4313], ["Ga", 0.0, 0.8333, 0.4313], ["Ga", 1.0, 0.3333, 0.4313], ["N", 0.0, 0.5, 0.4177], ["N", 0.1667, 0.8333, 0.4177], ["N", 0.0, 0.0, 0.4177], ["N", 0.1667, 0.3333, 0.4177], ["N", 0.3333, 0.6667, 0.4177], ["N", 0.3333, 0.1667, 0.4177], ["N", 0.5, 0.5, 0.4177], ["N", 0.6667, 0.8333, 0.4177], ["N", 0.5, 0.0, 0.4177], ["N", 0.6667, 0.3333, 0.4177], ["N", 0.8333, 0.6667, 0.4177], ["N", 0.8333, 0.1667, 0.4177], ["Ga", 0.0, 0.5, 0.3761], ["Ga", 0.1667, 0.8333, 0.3761], ["Ga", 0.0, 0.0, 0.3761], ["Ga", 0.1667, 0.3333, 0.3761], ["Ga", 0.3333, 0.6667, 0.3761], ["Ga", 0.3333, 0.1667, 0.3761], ["Ga", 0.5, 0.5, 0.3761], ["Ga", 0.6667, 0.8333, 0.3761], ["Ga", 0.5, 0.0, 0.3761], ["Ga", 0.6667, 0.3333, 0.3761], ["Ga", 0.8333, 0.6667, 0.3761], ["Ga", 0.8333, 0.1667, 0.3761], ["N", 0.1667, 0.6667, 0.3624], ["N", 0.3333, 1.0, 0.3624], ["N", 0.1667, 0.1667, 0.3624], ["N", 0.3333, 0.5, 0.3624], ["N", 0.5, 0.8333, 0.3624], ["N", 0.5, 0.3333, 0.3624], ["N", 0.6667, 0.6667, 0.3624], ["N", 0.8333, 1.0, 0.3624], ["N", 0.6667, 0.1667, 0.3624], ["N", 0.8333, 0.5, 0.3624], ["N", 0.0, 0.8333, 0.3624], ["N", 1.0, 0.3333, 0.3624], ["H", 0.3333, 1.0, 0.3407], ["H", 0.1667, 0.1667, 0.3407], ["H", 0.3333, 0.5, 0.3407], ["H", 0.5, 0.8333, 0.3407], ["H", 0.6667, 0.6667, 0.3407], ["H", 0.6667, 0.1667, 0.3407], ["H", 0.8333, 0.5, 0.3407], ["H", 0.0, 0.8333, 0.3407], ["H", 1.0, 0.3333, 0.3407], ["Ga", 0.9989, 0.5008, 0.9983], ["Ga", 0.1634, 0.8309, 0.0044], ["Ga", 0.9943, 0.9958, 0.0034], ["Ga", 0.1635, 0.3427, 0.9936], ["Ga", 0.3343, 0.6651, 0.9982], ["Ga", 0.3328, 0.1657, 0.0069], ["Ga", 0.495, 0.498, 0.9975], ["Ga", 0.6632, 0.8299, 0.0001], ["Ga", 0.5005, 0.9995, 0.0003], ["Ga", 0.669, 0.3299, 0.9996], ["Ga", 0.8262, 0.6616, 0.0021], ["Ga", 0.8281, 0.1596, 0.9994], ["N", 0.1671, 0.6646, 0.0136], ["N", 0.3323, 0.9981, 0.0148], ["N", 0.1643, 0.169, 0.0121], ["N", 0.3291, 0.4962, 0.0129], ["N", 0.4988, 0.8339, 0.0137], ["N", 0.5019, 0.3339, 0.0127], ["N", 0.6613, 0.6627, 0.014], ["N", 0.8286, 0.9951, 0.0144], ["N", 0.6651, 0.165, 0.0143], ["N", 0.8313, 0.4972, 0.0134], ["N", 0.9952, 0.8292, 0.016], ["N", 0.9957, 0.3314, 0.0121], ["Ga", 0.1671, 0.6647, 0.0551], ["Ga", 0.3341, 0.9988, 0.0566], ["Ga", 0.1651, 0.1688, 0.0553], ["Ga", 0.3322, 0.4991, 0.054], ["Ga", 0.4995, 0.8328, 0.0549], ["Ga", 0.5028, 0.3364, 0.0554], ["Ga", 0.6654, 0.6663, 0.0552], ["Ga", 0.8312, 0.9993, 0.0556], ["Ga", 0.6671, 0.1666, 0.0553], ["Ga", 0.8339, 0.4994, 0.055], ["Ga", 0.9986, 0.8322, 0.0567], ["Ga", 0.0, 0.3332, 0.0538], ["N", 0.0, 0.5, 0.0689], ["N", 0.1667, 0.8333, 0.0689], ["N", 0.0, 0.0, 0.0689], ["N", 0.1667, 0.3333, 0.0689], ["N", 0.3333, 0.6667, 0.0689], ["N", 0.3333, 0.1667, 0.0689], ["N", 0.5, 0.5, 0.0689], ["N", 0.6667, 0.8333, 0.0689], ["N", 0.5, 0.0, 0.0689], ["N", 0.6667, 0.3333, 0.0689], ["N", 0.8333, 0.6667, 0.0689], ["N", 0.8333, 0.1667, 0.0689], ["Ga", 0.0, 0.5, 0.1106], ["Ga", 0.1667, 0.8333, 0.1106], ["Ga", 0.0, 0.0, 0.1106], ["Ga", 0.1667, 0.3333, 0.1106], ["Ga", 0.3333, 0.6667, 0.1106], ["Ga", 0.3333, 0.1667, 0.1106], ["Ga", 0.5, 0.5, 0.1106], ["Ga", 0.6667, 0.8333, 0.1106], ["Ga", 0.5, 0.0, 0.1106], ["Ga", 0.6667, 0.3333, 0.1106], ["Ga", 0.8333, 0.6667, 0.1106], ["Ga", 0.8333, 0.1667, 0.1106], ["N", 0.1667, 0.6667, 0.1242], ["N", 0.3333, 1.0, 0.1242], ["N", 0.1667, 0.1667, 0.1242], ["N", 0.3333, 0.5, 0.1242], ["N", 0.5, 0.8333, 0.1242], ["N", 0.5, 0.3333, 0.1242], ["N", 0.6667, 0.6667, 0.1242], ["N", 0.8333, 1.0, 0.1242], ["N", 0.6667, 0.1667, 0.1242], ["N", 0.8333, 0.5, 0.1242], ["N", 0.0, 0.8333, 0.1242], ["N", 1.0, 0.3333, 0.1242], ["Ga", 0.1667, 0.6667, 0.1658], ["Ga", 0.3333, 1.0, 0.1658], ["Ga", 0.1667, 0.1667, 0.1658], ["Ga", 0.3333, 0.5, 0.1658], ["Ga", 0.5, 0.8333, 0.1658], ["Ga", 0.5, 0.3333, 0.1658], ["Ga", 0.6667, 0.6667, 0.1658], ["Ga", 0.8333, 1.0, 0.1658], ["Ga", 0.6667, 0.1667, 0.1658], ["Ga", 0.8333, 0.5, 0.1658], ["Ga", 0.0, 0.8333, 0.1658], ["Ga", 1.0, 0.3333, 0.1658], ["N", 0.0, 0.5, 0.1795], ["N", 0.1667, 0.8333, 0.1795], ["N", 0.0, 0.0, 0.1795], ["N", 0.1667, 0.3333, 0.1795], ["N", 0.3333, 0.6667, 0.1795], ["N", 0.3333, 0.1667, 0.1795], ["N", 0.5, 0.5, 0.1795], ["N", 0.6667, 0.8333, 0.1795], ["N", 0.5, 0.0, 0.1795], ["N", 0.6667, 0.3333, 0.1795], ["N", 0.8333, 0.6667, 0.1795], ["N", 0.8333, 0.1667, 0.1795], ["Ga", 0.0, 0.5, 0.2211], ["Ga", 0.1667, 0.8333, 0.2211], ["Ga", 0.0, 0.0, 0.2211], ["Ga", 0.1667, 0.3333, 0.2211], ["Ga", 0.3333, 0.6667, 0.2211], ["Ga", 0.3333, 0.1667, 0.2211], ["Ga", 0.5, 0.5, 0.2211], ["Ga", 0.6667, 0.8333, 0.2211], ["Ga", 0.5, 0.0, 0.2211], ["Ga", 0.6667, 0.3333, 0.2211], ["Ga", 0.8333, 0.6667, 0.2211], ["Ga", 0.8333, 0.1667, 0.2211], ["N", 0.1667, 0.6667, 0.2347], ["N", 0.3333, 1.0, 0.2347], ["N", 0.1667, 0.1667, 0.2347], ["N", 0.3333, 0.5, 0.2347], ["N", 0.5, 0.8333, 0.2347], ["N", 0.5, 0.3333, 0.2347], ["N", 0.6667, 0.6667, 0.2347], ["N", 0.8333, 1.0, 0.2347], ["N", 0.6667, 0.1667, 0.2347], ["N", 0.8333, 0.5, 0.2347], ["N", 0.0, 0.8333, 0.2347], ["N", 1.0, 0.3333, 0.2347], ["H", 0.3333, 1.0, 0.2564], ["H", 0.1667, 0.1667, 0.2564], ["H", 0.3333, 0.5, 0.2564], ["H", 0.5, 0.8333, 0.2564], ["H", 0.6667, 0.6667, 0.2564], ["H", 0.6667, 0.1667, 0.2564], ["H", 0.8333, 0.5, 0.2564], ["H", 0.0, 0.8333, 0.2564], ["H", 1.0, 0.3333, 0.2564], ["N", 0.0347, 0.441, 0.8841], ["La", 0.2673, 0.1579, 0.6624], ["N", 0.93, 0.3797, 0.8248], ["La", 0.1915, 0.6949, 0.9338], ["O", 0.3944, 0.343, 0.6978], ["N", 0.1429, 0.3313, 0.9538], ["O", 0.5189, 0.6767, 0.9133], ["La", 0.8886, 0.279, 0.6863], ["N", 0.1788, 0.0042, 0.6232], ["Si", 0.989, 0.8219, 0.9547], ["N", 0.1741, 0.5366, 0.7146], ["O", 0.5281, 0.3949, 0.7917], ["N", 0.9613, 0.8393, 0.7866], ["O", 0.6006, 0.1444, 0.682], ["La", 0.4213, 0.0283, 0.7221], ["N", 0.3544, 0.6731, 0.9583], ["O", 0.8123, 0.8347, 0.8924], ["O", 0.1287, 0.6872, 0.8179], ["La", 0.1759, 0.1614, 0.9381], ["Si", 0.8419, 0.7281, 0.7615], ["O", 0.5784, 0.9037, 0.8703], ["O", 0.3242, 0.8272, 0.8933], ["N", 0.2446, 0.1949, 0.889], ["La", 0.2658, 0.4482, 0.891], ["O", 0.8321, 0.2232, 0.7336], ["O", 0.3931, 0.9193, 0.8402], ["La", 0.9444, 0.5805, 0.8494], ["O", 0.497, 0.0129, 0.6342], ["Si", 0.5367, 0.5493, 0.786], ["Si", 0.5664, 0.1651, 0.9431], ["O", 0.4464, 0.1992, 0.9306], ["O", 0.4928, 0.6623, 0.6942], ["O", 0.7826, 0.6524, 0.8337], ["O", 0.9865, 0.9615, 0.9643], ["N", 0.0952, 0.5258, 0.6896], ["O", 0.453, 0.5573, 0.8135], ["Si", 0.0055, 0.0744, 0.7038], ["Si", 0.8255, 0.779, 0.8108], ["La", 0.2106, 0.9063, 0.8005], ["O", 0.2651, 0.8266, 0.7549], ["O", 0.239, 0.3185, 0.6348], ["Si", 0.9147, 0.7687, 0.8934], ["O", 0.1875, 0.0921, 0.8234], ["La", 0.8256, 0.3317, 0.7729], ["O", 0.4876, 0.4732, 0.8758], ["O", 0.151, 0.3496, 0.7794], ["O", 0.459, 0.5275, 0.7551], ["O", 0.3605, 0.6607, 0.8572], ["La", 0.7156, 0.9635, 0.9215], ["La", 0.5482, 0.8753, 0.6695], ["O", 0.825, 0.6007, 0.8956], ["La", 0.0179, 0.0606, 0.8691], ["La", 0.2895, 0.4925, 0.6705], ["O", 0.1015, 0.2342, 0.6914], ["La", 0.6539, 0.114, 0.8351], ["O", 0.8217, 0.9041, 0.8282], ["O", 0.9588, 0.1157, 0.9134], ["N", 0.2792, 0.8486, 0.6916], ["O", 0.8319, 0.604, 0.6915], ["La", 0.2411, 0.3072, 0.7392], ["O", 0.3491, 0.1608, 0.7622], ["O", 0.7966, 0.1208, 0.9617], ["La", 0.3802, 0.6914, 0.7361], ["O", 0.6784, 0.8163, 0.6392], ["Si", 0.4071, 0.8225, 0.865], ["O", 0.639, 0.8031, 0.9609], ["Si", 0.5105, 0.2616, 0.772], ["N", 0.501, 0.5133, 0.9576], ["N", 0.1439, 0.328, 0.8449], ["O", 0.5518, 0.9188, 0.7255], ["Si", 0.4954, 0.6601, 0.9479], ["O", 0.8492, 0.6804, 0.9627], ["La", 0.6112, 0.7016, 0.8599], ["O", 0.0661, 0.982, 0.6892], ["O", 0.0282, 0.829, 0.8679], ["O", 0.6733, 0.3136, 0.9597], ["O", 0.9223, 0.7151, 0.6339], ["O", 0.3373, 0.6864, 0.6389], ["La", 0.3801, 0.3057, 0.8383], ["O", 0.0083, 0.5185, 0.9594], ["La", 0.0123, 0.1434, 0.8035], ["Si", 0.9897, 0.3307, 0.8548], ["O", 0.813, 0.7852, 0.7317], ["O", 0.8675, 0.1632, 0.859], ["O", 0.6079, 0.3222, 0.7439], ["O", 0.5221, 0.2125, 0.8551], ["O", 0.7911, 0.1099, 0.7893], ["La", 0.0676, 0.6888, 0.7223], ["O", 0.6439, 0.1447, 0.9155], ["O", 0.5998, 0.2886, 0.6352], ["O", 0.843, 0.0149, 0.6948], ["O", 0.4894, 0.0244, 0.962], ["N", 0.6978, 0.6922, 0.7835], ["La", 0.2104, 0.5306, 0.8138], ["O", 0.1382, 0.8364, 0.9652], ["N", 0.7837, 0.1792, 0.6408], ["O", 0.861, 0.5926, 0.7543], ["La", 0.6291, 0.508, 0.7145], ["La", 0.3663, 0.0672, 0.8866], ["La", 0.9313, 0.3123, 0.9323], ["O", 0.0236, 0.0895, 0.7385], ["La", 0.1467, 0.7213, 0.6531], ["O", 0.0214, 0.8362, 0.9208], ["Si", 0.6248, 0.1644, 0.6474], ["La", 0.6036, 0.4617, 0.9209], ["O", 0.5767, 0.186, 0.7909], ["La", 0.7644, 0.987, 0.7462], ["La", 0.8416, 0.7931, 0.6687]]}, "definitions": "The barrier for holes is the channel's valence edge less the insulator's, and that for electrons is the insulator's conduction edge less the channel's. By our own rule, the glass's valence edge passes over one filled level for every 20 anions, which in oxides usually puts it 0.2 to 0.7 eV under the highest, and with nitrogen can put it further. Its conduction edge passes over up to as many empty levels that are spread over fewer than ten atoms.", "run_times": ["r²SCAN and HSE06 on the channel's crystal (4 atoms): 11 s on 16 vCPUs (Intel Xeon).", "melt, quench and vibrations of the glass with PET-MAD, 6 runs (100 atoms): 1,238 to 1,759 s each on 4 vCPUs (AMD EPYC).", "r²SCAN relaxation of the glass in the DFT code, 6 runs (100 atoms): 263 to 801 s each on 16 vCPUs (Intel Xeon).", "levels of the glass in the DFT code, once with HSE06 and twice with dielectric-dependent PBE0, 6 runs (100 atoms): 248 to 489 s each on 16 vCPUs (AMD EPYC, Intel Xeon).", "melt and quench of the insulator on the channel with PET-MAD, 10 runs (276 atoms): 1,114 to 1,629 s each on 16 vCPUs (AMD EPYC).", "r²SCAN relaxation of the stack in the DFT code, 10 runs (366 atoms): 523 to 2,220 s each on 16 vCPUs (Intel Xeon)."]}